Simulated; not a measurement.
{"formula": "Y6AuSb2", "space_group": "P-62m", "property": "Mössbauer parameters", "of": {"nucleus": "197Au"}, "method": {"name": "r²SCAN+rVV10", "program": "dft", "known_error": "Those of linear gold(I) were 11 to 38% too small, and those of square-planar gold(III) up to 1.9 mm/s off, most of all where the measured one is near zero. These runs use the DFT code's usual PAW data, as the ground state did."}, "notes": ["The hyperfine field rests on the calculated magnetic order, leaves out its orbital and dipolar parts, which can be as large, and isn't given as a value. It has hardly been tested at this nucleus, and may be several times off.", "Spin–orbit coupling is left out, which can move the gradients at and beside Au and Sb. In our tests it moved some heavy elements' by next to nothing, and Bi's in Bi₂Se₃ by over half.", "The gradients are those of the magnetic state, whose order, uneven filling of the orbitals or slight distortion can give a site a gradient or an asymmetry that the structure's symmetry forbids.", "The line was fitted to shifts from −1.47 to +2.45 mm/s, so one outside that range may be further off.", "The remaining notes are on the crystal's structure and ground state.", "r²SCAN+rVV10 can give a metal moments that are too large, or that the real one lacks, and can choose the wrong order."], "values": {"sites": {"Au": {"isomer_shift_mm_per_s": null, "quadrupole_splitting_mm_per_s": 1.63, "Vzz_1e21_V_per_m2": 15.4, "asymmetry": 0, "Vzz_axis": "along c", "contact_hyperfine_field_T": null}}}, "structure": {"cell": {"a": 8.287, "c": 4.194}, "sites": [["Y", "3f", 0.4066, 0, 0], ["Y", "3g", 0.7531, 0, 0.5], ["Au", "1a", 0, 0, 0], ["Sb", "2d", "1/3", "2/3", 0.5]], "relaxed_in": "r²SCAN+rVV10", "starting_structure": "a calculated one from the Alexandria database"}, "ground_state": {"method": "r²SCAN+rVV10", "program": "dft", "energy_above_hull_meV_per_atom": 7, "magnetic_order": "ferromagnetic"}, "notes_on_the_results": {"notes": ["The parameters are for atoms at rest. Velocities are for the γ ray of 77.3 keV. The splitting has the sign of eQVzz, for the ground level's tabulated quadrupole moment Q of +547 mb (Stone, IAEA, INDC(NDS)-0833, 2021).", "At Au the isomer shift comes out as +6.57 mm/s.", "At Au the calculation gives a contact hyperfine field of −9.4 T, counted as positive along the crystal's net spin moment.", "By Löwdin's projections in the DFT code, Au's d orbitals hold 9.47 electrons, and dxy + dx²−y² − (dxz + dyz)/2 − dz² is +0.04, with z along the axis of Vzz. These counts move charge from anions to cations, so they compare only between sites with like neighbours, and to about 0.03 electron. A positive imbalance makes Vzz more positive, but uneven p orbitals, which aren't counted, often outweigh it.", "The isomer shift is against a source in Pt, from the density at the nucleus by a straight line that is fitted to the measured shifts of 12 sites. It misses those by nearly a fifth of their range, so the shift isn't given as a value."]}, "run_times": {"this_property": ["r²SCAN+rVV10 single point with electric field gradients (9 atoms, 2,000 k-points, spin-polarised): 89 s on 16 vCPUs (Intel Xeon).", "r²SCAN+rVV10 single point with electric field gradients on a coarser k-mesh as a check (9 atoms, 960 k-points, spin-polarised): 7.7 min on 4 vCPUs (Intel Xeon).", "r²SCAN+rVV10 single point (9 atoms, 432 k-points, spin-polarised): 53 s on 16 vCPUs (AMD EPYC).", "Together these used 69 vCPU-minutes."]}}